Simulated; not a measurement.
{"formula": "Ba3GaPu2O9", "space_group": "P3", "property": "orbital make-up of the electronic states", "method": {"name": "r²SCAN+U (U = 1 eV on Pu), with Löwdin's projections of the states", "program": "dft", "known_error": "We haven't tested it with a U on an f shell, and without a U another choice of orbitals often changes a share by 10 to 60% of itself, and typically moves a centre by 0.1 eV, or by 0.3 for an early metal's d and 0.7 for a metal's p."}, "notes": ["The DFT code projects the states on free atoms' orbitals, made orthogonal by Löwdin's method, and our own script averages over energy, so counts and shares are approximate.", "A shell's centre is the mean energy of the middle 80% of its filled states, over all its element's atoms, and its marks are the means around their 10% and 90% points. Its count includes its share of the bonds, so a formally empty shell has one too.", "What a shell has below the lowest energy that is counted, as in the 2s bands of N, O and F, is left out, so its count can be short.", "Energies are from the valence-band top, and states are counted down to −12 eV, or −17 for Ba 5p and Ga 4s. A shell may have gaps between its marks, so its centre is a mean and needn't be a level. Weight in a distant band can pull a mark far out, and the centre too.", "The U lowers the filled states of the shell that it acts on and raises the empty ones, so these figures depend on its size.", "In reality the 5f states of Pu are much changed by spin–orbit coupling and by correlation, which are left out, so their figures are only a rough guide.", "The shares of the highest filled and the lowest empty state are means over any states that are degenerate with them. Those within 0.3 eV can differ, since a flatter band nearby can outweigh that state.", "The rest of the states lies in shells that aren't named, such as most elements' outer s, or in no orbital, as between the atoms. Most metals' empty p shells aren't projected on, so their neighbours' counts and shares take in part of that weight.", "The empty d shell of Ba is projected on for the shares, and not for the counts.", "The d shells of Ba and Pu are wide enough to take in part of the neighbours' states, so their weight in the filled states can be too high.", "These states are calculated without spin–orbit coupling, which would split Ba 5p.", "The remaining notes are on the crystal's structure and ground state.", "r²SCAN+U can choose the wrong magnetic order, or give one to a crystal that really has none.", "With a U, an order of the f orbitals can distort a crystal far more than it really does."], "caution": "The crystal's structure or ground state is in some doubt; see the notes after the results.", "values": {"filled_shells": {"Ba 5p": {"electrons_per_atom": 5.9, "centre_eV": -11.77, "lower_mark_eV": -12.0, "upper_mark_eV": -11.0}, "Ga 4s": {"electrons_per_atom": 0.6, "centre_eV": -6.04, "lower_mark_eV": -10.7, "upper_mark_eV": -5.0}, "Ga 4p": {"electrons_per_atom": 0.8, "centre_eV": -3.96, "lower_mark_eV": -5.0, "upper_mark_eV": -2.6}, "Pu 6d": {"electrons_per_atom": 1.6, "centre_eV": -3.56, "lower_mark_eV": -6.4, "upper_mark_eV": -2.3}, "Pu 5f": {"electrons_per_atom": 4.8, "centre_eV": -1.7, "lower_mark_eV": -3.5, "upper_mark_eV": -0.1}, "O 2p": {"electrons_per_atom": 4.9, "centre_eV": -2.61, "lower_mark_eV": -4.4, "upper_mark_eV": -1.1}}, "shares_within_0.3_eV_of_the_valence_band_top_percent": {"Pu 5f": 68, "O 2p": 26, "Ba 5d": 1, "Pu 6d": 1, "the rest": 3}, "shares_within_0.3_eV_of_the_conduction_band_bottom_percent": {"Pu 5f": 87, "O 2p": 8, "Ga 4s": 1, "Ba 5d": 1, "Pu 6d": 1, "the rest": 3}, "shares_of_the_highest_filled_state_percent": {"Pu 5f": 74, "O 2p": 22, "the rest": 3}, "shares_of_the_lowest_empty_state_percent": {"Pu 5f": 95, "O 2p": 2, "Ba 5d": 1, "the rest": 1}, "other_spins_edge_below_the_valence_band_top_eV": 0.92, "other_spins_edge_above_the_conduction_band_bottom_eV": 0.48, "top_and_bottom_have_opposite_spins": false}, "structure": {"cell": {"a": 5.973, "c": 7.39}, "sites": [["Ba", "1a", 0, 0, 0], ["Ba", "1b", "1/3", "2/3", 0.3392], ["Ba", "1c", "2/3", "1/3", 0.6538], ["Ga", "1a", 0, 0, 0.501], ["Pu", "1b", "1/3", "2/3", 0.8147], ["Pu", "1c", "2/3", "1/3", 0.1776], ["O", "3d", 0.1568, 0.3172, 0.6515], ["O", "3d", 0.3229, 0.1642, 0.3365], ["O", "3d", 0.5015, 0.4968, 0.0033]], "relaxed_in": "r²SCAN+U (U = 1 eV on Pu)", "starting_structure": "a calculated one from the Alexandria database"}, "ground_state": {"method": "r²SCAN+U", "program": "dft", "energy_above_hull_meV_per_atom": 23, "magnetic_order": "ferromagnetic", "kind_of_order_is_decided_in_this_method": false}, "notes_on_the_results": {"notes": ["The highest energy at which Ba 5p holds most of the states is −11.47 eV, and the next band begins 5.20 eV above that.", "The remaining notes are on the crystal's structure and ground state.", "The crystal's structure is within 0.1 Å of space group P3m1.", "The crystal's relaxation began in space group P-3m1 with 15 atoms in the primitive cell, and didn't keep that symmetry.", "The ground state's moments on plutonium are the spins alone, without the orbital moments that spin–orbit coupling brings. The real moments on plutonium, and their order, may be quite different, or they may vanish.", "The magnetic order is undecided, since the lowest states are too close to rank with confidence.", "The electrons with a U may settle in several states, and this is the lowest that a search found in this cell."]}, "run_times": {"this_property": ["r²SCAN+U single point with density of states, 2 runs (15 atoms, 100 k-points, 968-point k-mesh for the density of states, spin-polarised): 2.6 to 2.7 min each on 16 vCPUs (Intel Xeon).", "Of these, the runs added for the analysis of the shells (methods run: r²SCAN+U) used 43 vCPU-minutes.", "Of these, the runs added for the analysis of the band edges (methods run: r²SCAN+U) used 42 vCPU-minutes.", "A calculation may also rest on runs that weren't added for it."]}}